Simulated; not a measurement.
{"formula": "HfRuAl", "space_group": "P-62m", "property": "optical response and colour of a metal", "method": {"name": "r²SCAN", "program": "dft", "known_error": "In our tests on 21 metals, its reflectance near 633 nm missed the measured one by 4 percentage points in the median, but by 19 to 28 in copper, TiN and AuAl₂, and in an earlier test by 38 in VN."}, "notes": ["The spectrum is that of independent particles, without local fields or spin–orbit coupling. The free electrons' damping isn't calculated, but taken as 0.1 eV. The transitions between bands are smeared by 0.1 eV, and their lifetimes, which would smooth peaks and dips, are left out.", "A reflectance is a flat surface's at normal incidence, and the colour is that of its mirror reflection in daylight. They and ε are means over polarisations. The film is free-standing and has that mean ε, and the sunlight is AM1.5G. The sphere is far smaller than the wavelength, and a value for a range is a mean over photon energy. The dip is the lowest clear local minimum from 390 to 750 nm, and its place is only rough.", "The lowest plasmon is taken as the first energy at which ε₁ rises through zero with an ε₂ under 2, or under 5 if that zero is sharp. The strongest peak of energy loss can lie far higher. Over 8 eV ε₁ often grazes zero, so the plasmon can be many eV wide, and another zero could have counted. Its energy hasn't been tested against measurement."], "structure": {"cell": {"a": 7.288, "c": 3.255}, "sites": [["Hf", "3f", 0.3949, 0, 0], ["Ru", "1a", 0, 0, 0], ["Ru", "2d", "1/3", "2/3", 0.5], ["Al", "3g", 0.7309, 0, 0.5]], "relaxed_in": "r²SCAN", "starting_structure": "a calculated one from the Alexandria database"}, "values": {"unscreened_plasma_energy_of_free_electrons_eV": 3.4, "least_unscreened_plasma_energy_over_polarisations_eV": 3.23, "polarisation_of_plasmon_and_onset": "along c", "lowest_plasmon_eV": 18.15, "interband_onset_eV": null, "reflectance_percent": {"450 nm": 48, "550 nm": 50, "633 nm": 48, "650 nm": 47}, "permittivity_at_633_nm": {"ε1": 10, "ε2": 17}, "dip_in_reflectance": {"wavelength_nm": 700, "reflectance_percent": 44}, "interband_ε2": {"0.5 eV": 61, "0.75 eV": 31, "1 eV": 32, "1.25 eV": 29, "1.5 eV": 22, "2 eV": 18, "3 eV": 18, "5 eV": 12}, "colour_CIELAB": {"L*": 76, "a*": -1, "b*": 0, "C*": 1}, "sunlight_absorbed_by_an_opaque_piece_percent": 46, "daylight_through_a_10_nm_film_percent": 21, "width_of_hyperbolic_range_eV": 0.0, "absorption_of_a_small_sphere_in_water_um2_per_um3": {"400 to 700 nm": 11, "700 to 1350 nm": 5.8}, "mean_interband_ε2_from_800_to_2500_nm": 32}, "ground_state": {"method": "r²SCAN", "program": "dft", "energy_above_hull_meV_per_atom": 89, "magnetic_order": "none"}, "notes_on_the_results": {"notes": ["The free electrons' plasma energy is 3.40 eV (3.2 across c and 3.7 along c). The plasmon is given for light polarised along c, where the crystal conducts best. That polarisation's ε₁ first rises through zero at 0.83 eV, but with an ε₂ of 24 that is too damped to count as a plasmon. The lowest zero that is sharp, or has little loss, is the plasmon at 18.15 eV.", "Up to 8 eV, the mean ε₂ of the transitions between bands has local peaks of 21 at 2.2 eV and 18 at 4.3 eV. For light polarised along c, the ε₂ of the transitions between bands is already over 1 at 0.3 eV, the lowest energy that is looked at, so no onset is given. A clear window, in which it stays under 1 just above the plasmon, is looked for only where the plasmon lies under 5 eV.", "At 633 nm, depending on the polarisation, it reflects 46% across c and 51% along c, a contrast of 5 points.", "Between 0.5 and 5 eV, a small sphere of it in water absorbs with its most prominent peak at 1.64 eV, where its cross-section for each volume is 10 μm² per μm³ and ε is 1.7 + 15i for the polarisation that absorbs most. By 5 eV that cross-section has risen further, to 46. The sphere's plasmon needs ε₁ near −3.5 and a small ε₂.", "From 1.17 eV to 1.47 eV, ε₁ is negative for one polarisation and positive for another, and that is the widest of several such stretches. But to count as hyperbolic it has to be larger in size than ε₂ in both, and no such range is 0.05 eV wide. Within that stretch it comes nearest at 1.28 eV, where ε is −2.6 + 29i across c and 6.2 + 28i along c."]}, "run_times": {"this_property": ["r²SCAN single point with independent-particle optics (9 atoms, 468 k-points, 144 bands, k·p interpolation between the k-points): 2.5 min on 4 vCPUs (Intel Xeon)."]}}